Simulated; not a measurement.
{"formula": "Sn2TeS3", "space_group": "C2/m", "property": "effective masses", "method": {"name": "r²SCAN+rVV10 without spin–orbit coupling or phonons, as the bare bands' conductivity masses, averaged over each edge's carriers at 300 K", "program": "The DFT code and BoltzTraP2 26.3.1", "known_error": "In our tests against HSE06 with spin–orbit coupling, r²SCAN's mean masses were 8% off for the electrons of 12 semiconductors and 13% off for the holes of nine, which were mostly too light."}, "notes": ["A carrier's mass is the harmonic mean over directions.", "The distance to the next band is the least at one k-point, among the states within 0.1 eV of the edge.", "Spin–orbit coupling on its heavy atoms can change the masses markedly.", "Coordinates of k are in the reciprocal axes of the conventional cell.", "The remaining notes are on the crystal's structure and ground state.", "Without spin–orbit coupling, a narrow gap in r²SCAN+rVV10 of a compound of Sb, Te, Hg or Tl can be too wide as well as too narrow."], "caution": "The crystal's structure or ground state is in some doubt; see the notes after the results.", "structure": {"cell": {"a": 12.514, "b": 7.539, "c": 9.026, "beta": 133.59}, "sites": [["Sn", "4g", 0, 0.2456, 0], ["Sn", "4i", 0.2509, 0, 0.4963], ["Te", "4i", 0.4339, 0, 0.1658], ["S", "4i", 0.0287, 0, 0.8306], ["S", "8j", 0.2196, 0.2469, 0.6673]], "relaxed_in": "r²SCAN+rVV10", "starting_structure": "a calculated one from the Open Quantum Materials Database"}, "values": {"electron_mass_mₑ": 0.47, "electron_masses_by_direction_mₑ": {"at 4° from the normal to the ab plane": 0.29, "along b": 0.53, "at 4° from a": 0.91}, "electron_mass_within_layers_mₑ": 0.38, "electron_density_of_states_mass_mₑ": 0.79, "effective_density_of_conduction_states_at_300_K_per_cm3": 1.8e+19, "conduction_bottom_at": "near k = (0.47, 0, −0.26)", "distance_to_the_next_conduction_band_eV": 0.02, "hole_mass_mₑ": 0.64, "hole_masses_by_direction_mₑ": {"along b": 0.31, "at 6° from [10−1]": 0.83, "at 18° from [101]": 4.3}, "hole_mass_within_layers_mₑ": 0.55, "hole_density_of_states_mass_mₑ": 1.2, "effective_density_of_valence_states_at_300_K_per_cm3": 3.3e+19, "valence_top_at": "zone-boundary point k = (0, 0, 0.5)", "distance_to_the_next_valence_band_eV": 0.16}, "ground_state": {"method": "r²SCAN+rVV10", "program": "dft", "energy_above_hull_meV_per_atom": 40, "magnetic_order": "none"}, "notes_on_the_results": {"notes": ["The remaining notes are on the crystal's structure and ground state.", "The crystal's relaxation moved far from the starting structure.", "The crystal's relaxation began in space group P-1 with 12 atoms in the primitive cell, and ended within 0.03 Å of the higher symmetry of space group C2/m."]}, "run_times": {"this_property": ["r²SCAN+rVV10 single point with band energies, 6 runs (12 atoms, 80 k-points): from 7 s (bands at 1 k-point) to 22 s (bands at 320 k-points) on 16 vCPUs, summing to 99 s.", "BoltzTraP2, band interpolation and Boltzmann transport (12 atoms, 7 bands, 640 irreducible k-points): 11 s on 4 vCPUs (AMD EPYC).", "Together these used 27 vCPU-minutes."]}}